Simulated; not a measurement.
{"formula": "CsTlO2", "space_group": "R-3m", "property": "band gap", "method": {"name": "HSE06, without phonons or spin–orbit coupling, but for the values that name the coupling", "program": "dft", "known_error": "In our tests on 150 semiconductors to which it gave 1 to 4 eV, HSE06 missed the measured gap by 0.3 eV on average, and was up to about 1 eV too narrow in ionic ones."}, "notes": ["The change that spin–orbit coupling makes to the gap is from HSE06 made self-consistent with it.", "Coordinates of k are in the reciprocal axes of the conventional cell."], "values": {"band_gap_eV": 2.09, "gap_type": "indirect", "valence_top_at": "zone-boundary point k = (0.5, 0, 0.5)", "conduction_bottom_at": "Γ", "least_direct_gap_eV": 2.28, "least_direct_gap_at": "Γ", "band_gap_with_spin_orbit_eV": 2.09, "least_direct_gap_with_spin_orbit_eV": 2.24}, "structure": {"cell": {"a": 3.551, "c": 20.112}, "sites": [["Cs", "3a", 0, 0, 0], ["Tl", "3b", 0, 0, 0.5], ["O", "6c", 0, 0, 0.2237]], "relaxed_in": "r²SCAN", "starting_structure": "a calculated one from the Materials Cloud three-dimensional crystals database, as copied in the data set Massive Atomic Diversity"}, "ground_state": {"method": "r²SCAN", "program": "dft", "energy_above_hull_meV_per_atom": 26, "band_gap_eV": 1.4, "band_gap_with_spin_orbit_eV": 1.4, "magnetic_order": "none"}, "notes_on_the_results": {"notes": ["The remaining notes are on the crystal's structure and ground state.", "The crystal lies 26 meV per atom above another structure of this formula, one from OQMD in space group C2/c."]}, "run_times": {"this_property": ["HSE06 single point with band energies, 2 runs (4 atoms): 8 s (50 k-points, bands at 1 k-point) and 11 s (256 k-points, bands at 2 k-points) on 16 vCPUs (AMD EPYC).", "HSE06+SOC single point with band energies (4 atoms, 50 k-points, bands at 1 k-point): 21 s on 16 vCPUs (AMD EPYC).", "Together these used 11 vCPU-minutes."]}}